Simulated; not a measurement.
{"formula": "Mn2Se3S", "space_group": "Pm", "property": "band gap", "method": {"name": "HSE06, without phonons or spin–orbit coupling", "program": "dft", "known_error": "In our tests HSE06 and r²SCAN disagreed on which magnets are half-metals, as on Co₂MnSi and Co₂FeSi, and we have no test of one spin's gap against measurement."}, "notes": ["HSE06 exaggerates a metal's splitting of the spins, and can make a half-metal of one that really has no such gap, or no moments.", "The calculation keeps the crystal's symmetry, so it could miss a gap that needs orbitals or charges to order, or atoms to pair.", "The remaining notes are on the crystal's structure and ground state.", "Without a U, r²SCAN+rVV10 can turn an insulating sulfide or selenide with moments into a metal, as r²SCAN did GaV₄S₈ in our tests, though most such metals had no gap in HSE06 either.", "r²SCAN+rVV10 can give a metal moments that are too large, or that the real one lacks, and can choose the wrong order.", "r²SCAN's large moments on Mn made several metals' volumes over 5% too large in our tests."], "structure": {"cell": {"a": 6.096, "b": 3.516, "c": 5.659, "beta": 89.89}, "sites": [["Mn", "1a", 0, 0, 0], ["Mn", "1b", 0.4875, 0.5, 0.0035], ["Se", "1a", 0.3278, 0, 0.2588], ["Se", "1a", 0.6595, 0, 0.7569], ["Se", "1b", 0.8257, 0.5, 0.2458], ["S", "1b", 0.1624, 0.5, 0.7825]], "relaxed_in": "r²SCAN+rVV10", "starting_structure": "a calculated one from the Open Quantum Materials Database"}, "values": {"band_gap_eV": 0.0, "gap_of_one_spin_eV": 1.59}, "ground_state": {"method": "r²SCAN+rVV10", "program": "dft", "energy_above_hull_meV_per_atom": 4, "band_gap_eV": 0.0, "magnetic_order": "ferromagnetic"}, "notes_on_the_results": {"notes": ["It is a half-metal in HSE06: the minority spin has a gap of 1.59 eV, with the Fermi level about 0.2 eV above the gap's lower edge.", "In r²SCAN+rVV10 it isn't a half-metal."]}, "run_times": {"this_property": ["HSE06 single point with band energies, 2 runs (6 atoms, 128 k-points, bands at 6 k-points, spin-polarised): 3.4 to 4.4 min each on 16 vCPUs (AMD EPYC).", "PBEsol+U single point, 6 runs (6 atoms, 24 k-points, spin-polarised): 8 to 11 s each on 4 vCPUs (AMD EPYC), summing to 56 s.", "PBEsol+U search for the lowest filling of the orbitals (6 atoms, 24 k-points, spin-polarised, light settings): 48 s on 4 vCPUs (AMD EPYC).", "Together these used 2.2 vCPU-hours."]}}